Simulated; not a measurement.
{"formula": "CeTi2O6", "space_group": "C2/c", "property": "band gap under pressure", "method": {"name": "r²SCAN, from cells of slightly less and more volume with the shape and atoms relaxed, at 0 K", "program": "dft", "known_error": "In our tests of r²SCAN on nine mostly stiff crystals without moments, the gap's dE/d ln V was on average 1.0 eV from the measured one and its dE/dP 7 meV per GPa, though a soft crystal's error per GPa can be many times that."}, "notes": ["The remaining notes are on the crystal's structure and ground state.", "A real form can lie above another if it is made at high pressure or temperature. DFT can also misrank two forms, as r²SCAN puts rutile above anatase, and hcp Co above bcc.", "The gap in r²SCAN is typically 20 to 30% too narrow, by our tests."], "caution": "Some of these results are doubtful; see the notes after them.", "structure": {"cell": {"a": 10.556, "b": 8.559, "c": 5.164, "beta": 114.81}, "sites": [["Ce", "4e", 0, 0.1873, 0.25], ["Ti", "8f", 0.2283, 0.4188, 0.9386], ["O", "8f", 0.1358, 0.4112, 0.5344], ["O", "8f", 0.1376, 0.0469, 0.6439], ["O", "8f", 0.1389, 0.2548, 0.04]], "relaxed_in": "r²SCAN", "starting_structure": "a calculated one from the Materials Project"}, "values": {"gap_slope_with_pressure_meV_per_GPa": null, "gap_slope_with_log_volume_eV": null, "least_direct_gap_slope_with_log_volume_eV": null, "hydrostatic_bulk_modulus_GPa": 138}, "ground_state": {"method": "r²SCAN", "program": "dft", "energy_above_hull_meV_per_atom": 40, "band_gap_eV": 1.83, "magnetic_order": "none"}, "notes_on_the_results": {"notes": ["With 2% less and more volume (steps of 0.02 in ln V), and the shape and atoms relaxed, the pressure changes by +3.00 and −2.50 GPa, which is a bulk modulus of 138 GPa. Each 1% of volume changes a by 0.49%, b by 0.41% and c by 0.05%, and the angles too.", "The r²SCAN gap changes by +79 meV when squeezed and by −66 meV when stretched. Those make no single slope. The squeezed side alone gives a dE/d ln V of −3.96 eV and the stretched side −3.28, and neither counts as a result.", "The least direct gap changes by +80 meV when squeezed and by −70 meV when stretched. Those make no single slope. The squeezed side alone gives a dE/d ln V of −4.02 eV and the stretched side −3.51, and neither counts as a result.", "The remaining notes are on the crystal's structure and ground state.", "Another structure of this formula, one from the Materials Project in space group C2/m, lies 35 meV per atom below the crystal."]}, "run_times": {"this_property": ["r²SCAN relaxation in a fixed cell, 9 runs (18 atoms, 180 k-points): from 27 s (1 step) to 2.7 min (9 steps) on 16 vCPUs, summing to 13 min.", "r²SCAN single point with band energies, 3 runs (18 atoms, 45 k-points, bands at 55 k-points): 8 to 13 s each on 16 vCPUs (AMD EPYC), summing to 32 s.", "Together these used 3.5 vCPU-hours."]}}